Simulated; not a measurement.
{"fragment": "CH3NH", "formula": "CH4N", "face": "CoAl(110)", "about": "Part of a network of reactions for the thermal atomic layer deposition of CoAl on itself. The slab was cut from the crystal at rev-vdW-DF2's lattice (a = 2.839 Å), and is 6.2 Å thick, with its lowest 50% of atoms held and Al and Co outermost. It's the face that NiAl and RhAl have lowest in rev-vdW-DF2, and its surface energy is 5% above that of CoAl's own lowest, (210), at the middle of the film's range of chemical potentials. In rev-vdW-DF2's tests of this slab with Cl, CO and an adatom, a finer k-mesh than the energies' moved an energy of adsorption by up to 0.02 eV (0.8%), a wider cell (where the site was the same) by 0.006 eV (0.3%), and more held layers by 0.04 eV (1.9%), where the percentages are of those energies' mean size. The clean slab has no moment in rev-vdW-DF2, but r²SCAN+rVV10 has a magnetic state that is 41 meV an atom lower, which isn't used.", "method": "Plane-wave PAW DFT. rev-vdW-DF2 made the structures and vibrations, from starts that learned potentials proposed, and r²SCAN+rVV10, optB88-vdW and RPBE are single points on those structures. optB88-vdW is close kin to rev-vdW-DF2, so their agreement shows little, and RPBE has no dispersion, so it binds large fragments too weakly. A star marks what is adsorbed. Each fragment is alone in its cell on a clean face, where a film that grows is crowded and rough. Energies are electronic, with no zero-point energy unless they say so. The slab is Al32Co32, with its lowest 32 atoms held, in a cell of 0.91 nm² by 22.5 Å, with a dipole correction. Its k-mesh is 2×2 shifted for structures and 3×3 shifted for energies, which are extrapolated from a Gaussian smearing of 0.2 eV. Each energy had a search for lower electronic states. rev-vdW-DF2's also tested for a magnet, and the other methods have spin only where it found one. Free molecules and solids were relaxed in rev-vdW-DF2 too, in cells and meshes of their own, and each method has one cutoff for them and the slab. Atoms count as bonded within 1.22 times the sum of their covalent radii plus 0.1 Å, and hollows of different stacking aren't told apart. Wavenumbers are with the slab held still, so by the reduced mass the stretch of a bond to one of its atoms is too low, by up to about half where that atom is much the lighter.", "search": "The learned potential PET-MAD relaxed 40 starts, which were made by docking it at random sites. It then tried 16 changes to the lowest. Another learned potential relaxed 96 more starts. DFT relaxed 4 of the proposed structures.", "known_errors": ["Against 9 binding energies of H, O and small molecules on Ru, Rh and Ir, derived from measurements, the mean absolute error was 0.33 eV (29% of the mean size) in rev-vdW-DF2, 0.49 (43%) in r²SCAN+rVV10, 0.33 (29%) in optB88-vdW and 0.29 (25%) in RPBE. In rev-vdW-DF2, all of them were too strong. RPBE's error is mostly that of NH₃ and two alkanes, which it binds too weakly or not at all. In rev-vdW-DF2, 7 differences between them of over 0.2 eV (0.61 on average) were 25% off, and 100% had the right sign. So rev-vdW-DF2 missed our pass mark (0.2 eV and 25%, with differences under 50% off and 85% right in sign). Trends between faces are barely tested. No measured case had a halogen, a precursor or a large ligand, or was on Mo or a compound.", "A random 75 early fragments were searched again, about three times as hard and from another seed. In rev-vdW-DF2 that found a state over 0.1 eV lower (3% of a mean formation energy) in 6 of them, by at most 0.8 eV. The larger ones among them had had about 50 to 65 starts on PET-MAD, where later ones have 112."], "formation_energy_eV": {"reaction": "CH4(g) + NH3(g) → CH3NH* + 1.5 H2(g)", "rev-vdW-DF2": 0.3, "r²SCAN+rVV10": 0.29, "optB88-vdW": 0.25, "RPBE": 1.15, "range": "0.90 eV, 181% of their mean size (0.05 eV without RPBE)", "signs": "agree"}, "in_rev-vdW-DF2": {"bonded": "N to 1 Al and 1 Co", "bonds_to_the_slab_Å": {"N5–Al(s)": [1.94], "N5–Co(s)": [2.02]}, "own_bonds_Å": {"C1–H2": 1.11, "C1–H3": 1.1, "C1–H4": 1.1, "C1–N5": 1.48, "N5–H6": 1.03}, "bader_charge_e": -0.66, "bader_charges_e": {"C1": 0.31, "H2": -0.01, "H3": 0.01, "H4": 0.01, "N5": -1.3, "H6": 0.33}, "work_function_eV": {"clean": 5.0, "with_it": 4.43}, "d_band_centre_of_the_bonded_atoms_when_clean_eV": -0.72, "largest_move_of_a_slab_atom_Å": 0.14, "wavenumbers_cm-1": "92 148 219 248 343 431 705 1001 1033 1088 1343 1388 1391 1440 2821 2927 2969 3333", "poses_and_their_eV_above_it_on_the_structures_mesh": [["N to 1 Al and 1 Co", 0.0], ["N to 2 Co", 0.15]], "structure_Å": "C1 0.00 0.00 2.51; H2 0.80 0.58 2.01; H3 -0.40 0.63 3.32; H4 0.46 -0.91 2.94; N5 -1.06 -0.33 1.53; H6 -1.85 -0.73 2.05; Al(s) -1.58 0.89 0.11; Co(s) -0.61 -1.44 -0.10"}, "run_times": ["a search for a fragment's poses with the learned potential PET-MAD (70 atoms): 157 s on 16 vCPUs (AMD EPYC).", "relaxations with a learned potential, and not DFT (70 atoms): 22 s on one shared H100.", "rev-vdW-DF2 relaxation of a slab, 5 runs (64 to 70 atoms): 17 to 97 s each on 16 vCPUs (AMD EPYC).", "rev-vdW-DF2 single point on a slab, with a search for lower electronic states, 3 runs (64 to 70 atoms): 11 to 448 s each on 16 vCPUs (AMD EPYC).", "r²SCAN+rVV10 single point on a slab, with a search for lower electronic states, 2 runs (64 to 70 atoms): 62 to 129 s each on 16 vCPUs (AMD EPYC, Intel Xeon).", "optB88-vdW single point on a slab, with a search for lower electronic states, 2 runs (64 to 70 atoms): 23 to 54 s each on 16 vCPUs (AMD EPYC, Intel Xeon).", "RPBE single point on a slab, with a search for lower electronic states, 2 runs (64 to 70 atoms): 15 to 35 s each on 16 vCPUs (AMD EPYC).", "rev-vdW-DF2 force constants of an adsorbate by finite differences in the DFT code (70 atoms): 513 s on 16 vCPUs (AMD EPYC)."]}